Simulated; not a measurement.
{"formula": "Mg4NiCu3", "space_group": "P4/mmm", "property": "electric field gradients and quadrupole couplings", "method": {"name": "r²SCAN", "program": "our DFT code", "known_error": "In our tests on 74 crystals, 83 quadrupole couplings of various elements lay typically 10% from the measured ones, and within 25% four times in five, though small ones can be far off."}, "notes": ["The gradients are for atoms at rest. Vzz is the tensor's principal value of largest size. A coupling is the size of eQVzz/h, for the isotope's tabulated quadrupole moment Q (Stone, IAEA, INDC(NDS)-0833, 2021). A site's number counts its element's sites in the structure's order.", "The gradient at Ni is less sure than the known error says. In our repeats of gradients over 0.3 × 10²¹ V/m² that passed our other checks, our DFT code's and VASP's sizes differed by over a quarter at 17 of 48 sites of Ni and 12 of 44 of Ir, against 4% of all others."], "caution": "Some of these results are doubtful; see the notes after them.", "structure": {"cell": {"a": 4.361, "c": 6.22}, "sites": [["Mg", "4i", 0, 0.5, 0.2448], ["Ni", "1a", 0, 0, 0], ["Cu", "1b", 0, 0, 0.5], ["Cu", "1c", 0.5, 0.5, 0], ["Cu", "1d", 0.5, 0.5, 0.5]], "relaxed_in": "r²SCAN", "starting_structure": "a calculated one from the Alexandria database"}, "values": {"sites": {"Mg": {"Vzz_1e21_V_per_m2": -0.19, "asymmetry": 0.88, "isotope": "25Mg", "quadrupole_coupling_size_MHz": 0.905, "highest_NQR_line_MHz": 0.244}, "Ni": {"Vzz_1e21_V_per_m2": -0.45, "asymmetry": 0.0, "isotope": "61Ni", "quadrupole_coupling_size_MHz": 1.78, "highest_NQR_line_MHz": 0.888}, "Cu1": {"Vzz_1e21_V_per_m2": -1.01, "asymmetry": 0.0, "Vzz_axis": "along c", "isotope": "63Cu", "quadrupole_coupling_size_MHz": 5.36, "highest_NQR_line_MHz": 2.68}, "Cu2": {"Vzz_1e21_V_per_m2": 1.21, "asymmetry": 0.0, "Vzz_axis": "along c", "isotope": "63Cu", "quadrupole_coupling_size_MHz": 6.43, "highest_NQR_line_MHz": 3.21}, "Cu3": {"Vzz_1e21_V_per_m2": 0.38, "asymmetry": 0.0, "Vzz_axis": "along c", "isotope": "63Cu", "quadrupole_coupling_size_MHz": 2.0, "highest_NQR_line_MHz": 1.0}}}, "ground_state": {"method": "r²SCAN", "program": "our DFT code", "energy_above_hull_meV_per_atom": 60, "magnetic_order": "none"}, "notes_on_the_results": {"notes": ["At Cu1, a coarser mesh of k-points changes the gradient by 5%.", "At Cu3, a coarser mesh of k-points changes the gradient by 8%.", "By Löwdin's projections, Cu1's d orbitals hold 9.86 electrons, and dxy + dx²−y² − (dxz + dyz)/2 − dz² is 0.00, with z along the axis of Vzz; Cu2's d orbitals hold 9.86 electrons, and dxy + dx²−y² − (dxz + dyz)/2 − dz² is 0.00, with z along the axis of Vzz; Cu3's d orbitals hold 9.86 electrons, and dxy + dx²−y² − (dxz + dyz)/2 − dz² is 0.00, with z along the axis of Vzz. These counts move charge from anions to cations, so they compare only between sites with like neighbours, and to about 0.03 electron. A positive imbalance makes Vzz more positive, but uneven p orbitals, which aren't counted, often outweigh it.", "At Mg and Ni, a coarser mesh of k-points may change the gradient by up to a quarter, or by 0.04 × 10²¹ V/m² where it is small.", "Where the asymmetry is near 1, Vzz's sign and axis say little."]}, "run_times": {"this_property": ["Our DFT code, r²SCAN single point with electric field gradients (8 atoms, 3,380 k-points): 17 s on 16 vCPUs (AMD EPYC).", "Our DFT code, r²SCAN single point with electric field gradients (8 atoms, 1,620 k-points): 36 s on 4 vCPUs (AMD EPYC).", "Our DFT code, r²SCAN single point (8 atoms, 720 k-points): 24 s on 4 vCPUs (AMD EPYC).", "Together these used 8.5 vCPU-minutes."]}}